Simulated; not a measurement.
{"formula": "Cr4Mn", "space_group": "I4/m", "property": "altermagnetism and spin splitting", "method": {"name": "r²SCAN", "program": "dft", "known_error": "Its classing of a given order agreed with a second analysis for all 137 antiferromagnets in our tests, so it is as sure as the calculated order and structure."}, "notes": ["In the calculated order, spins are opposed in all of the Cr–Cr pairs at 2.59 Å and in all of the Cr–Mn pairs at 2.60 Å. The real crystal's pattern can be another.", "The remaining notes are on the crystal's structure and ground state.", "r²SCAN puts the magnetic metals Cr, Fe and Co too low in energy beside many of their compounds, so one that has been made can seem unstable, most of all where that element is among its competing phases.", "r²SCAN can give a metal moments that are too large, or that the real one lacks, and can choose the wrong order.", "r²SCAN's large moments on Cr made several metals' volumes over 5% too large in our tests."], "structure": {"cell": {"a": 6.713, "c": 2.981}, "sites": [["Cr", "8h", 0.1987, 0.4001, 0], ["Mn", "2a", 0, 0, 0]], "relaxed_in": "r²SCAN", "starting_structure": "a calculated one from the Alexandria database"}, "values": {"is_altermagnet": false, "largest_spin_moment_within_a_sphere_μB": 3.49}, "ground_state": {"method": "r²SCAN", "program": "dft", "energy_above_hull_meV_per_atom": 35, "magnetic_order": "antiferromagnetic"}, "notes_on_the_results": {"notes": ["It isn't an altermagnet, since a translation takes one spin's atoms to the other's, which makes the two spins' bands the same at every k-point. None of the orders that were searched is one."]}}